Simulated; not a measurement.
{"formula": "SbSI", "space_group": "Pnma", "property": "spin–orbit splittings at the band edges", "method": {"name": "r²SCAN with spin–orbit coupling", "program": "dft", "known_error": "In our tests on 11 semiconductors with no atom heavier than tellurium, r²SCAN's split-off energies were typically 5% under the measured ones (in Carrier and Wei, arXiv:cond-mat/0403409), while its gaps are usually too narrow, and its spin splittings have had only one test against measurement (Sakano et al., arXiv:1205.3005)."}, "notes": ["The bands, and so the gap, were made self-consistent with spin–orbit coupling, with no atom moved.", "The crystal has an inversion, which with time reversal keeps every level twofold, so no band's spins are split.", "Coordinates of k are in the reciprocal axes of the conventional cell.", "The remaining notes are on the crystal's structure and ground state.", "The gap in r²SCAN+rVV10 is typically 20 to 30% too narrow, by our tests.", "With spin–orbit coupling a gap in r²SCAN+rVV10 is usually too narrow, so it needn't be nearer the real one than the gap without."], "caution": "The crystal's structure or ground state is in some doubt; see the notes after the results.", "values": {"r²SCAN_gap_without_the_coupling_eV": 1.91, "r²SCAN_gap_with_the_coupling_eV": 1.68, "valence_top_at": "near k = (0.5, 0.15, 0)", "conduction_bottom_at": "near k = (0.29, 0, 0.42)", "valence_spin_splitting_meV": 0, "valence_spin_splitting_coefficient_α_eV_Å": 0, "conduction_spin_splitting_meV": 0, "conduction_spin_splitting_coefficient_α_eV_Å": 0}, "measured": ["The measured band gap is about 1.89 eV, at 300 K, by optical absorption, on a single crystal, taken here to be of the form with space group Pnma (Liu et al., Materials, 2022).", "A measured gap includes the effects of vibrations and of spin–orbit coupling, which usually narrow it, and an optical one is lower again by the exciton's binding. Where the gap is indirect, a value that isn't said to be direct or indirect may be the lowest direct gap.", "Measured: band gap 1.88 eV.", "Measured: band gap 1.89 eV (paraelectric orthorhombic Pnma, single crystal, 300 K, optical absorption spectroscopy).", "Measured: optical gap 1.95 eV (paraelectric, 300 K, optical absorption edge)."], "structure": {"cell": {"a": 8.635, "b": 4.087, "c": 10.226}, "sites": [["Sb", "4c", 0.1172, 0.25, 0.1241], ["S", "4c", 0.3458, 0.25, 0.455], ["I", "4c", 0.0094, 0.25, 0.673]], "relaxed_in": "r²SCAN+rVV10", "starting_structure": "a calculated one from the Materials Project"}, "ground_state": {"method": "r²SCAN+rVV10", "program": "dft", "energy_above_hull_meV_per_atom": 0, "magnetic_order": "none"}, "notes_on_the_results": {"notes": ["Without the coupling, neither edge is a threefold level that lies clear of the other bands, so no split-off energy is given.", "The remaining notes are on the crystal's structure and ground state.", "The crystal's relaxation began in space group Pna2_1 with 12 atoms in the primitive cell, and ended within 0.03 Å of the higher symmetry of space group Pnma.", "Only estimates put some other structures of this formula higher, so one may still be lower. They rest on stored DFT results in the DFT code's r²SCAN, shifted by a fit to the scale of the DFT code's r²SCAN+rVV10. Only the shift depends on structures that a learned potential relaxed."]}, "run_times": {"this_property": ["r²SCAN single point, 2 runs (12 atoms): 13 s (36 k-points) and 24 s (120 k-points) on 4 vCPUs (AMD EPYC).", "r²SCAN single point with band energies, 2 runs (12 atoms, 36 k-points): 10 s (bands at 68 k-points) and 10 s (bands at 65 k-points) on 16 vCPUs (AMD EPYC).", "r²SCAN single point with band energies, 4 runs (12 atoms, 36 k-points): from 12 s (bands at 7 k-points) to 20 s (bands at 37 k-points) on 4 vCPUs (AMD EPYC), summing to 65 s.", "r²SCAN+SOC single point with band energies (12 atoms, 36 k-points, with a search for the band edges over many further k-points): 36 s on 16 vCPUs (AMD EPYC).", "Together these used 22 vCPU-minutes."]}}